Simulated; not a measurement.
{"formula": "MgTiO3", "space_group": "R3c", "property": "point defect", "of": {"defect": "N on O's site"}, "method": {"name": "r²SCAN supercell at one k-point, searched from several starting structures in PBEsol, corrected for its size, and set against HSE06's band edges", "program": "VASP 6.6.1, with our DFT code for the band edges and the permittivity, and pydefect 0.10.1 for the correction", "known_error": "Twenty-four acceptors' levels were 0.26 eV from measured ones on average, and mostly too deep; formation energies were 0.5 eV off for Schottky and Frenkel pairs, nearly all in halides, and a like calculation of neutral oxygen vacancies was 0.8 eV off."}, "notes": ["Charges from +3 to −1 were calculated, in a supercell of 80 atoms whose images lie 10.1 Å apart. There, at one mean-value k-point, away from Γ, VASP relaxed 15 defect structures with PBEsol, and then, with r²SCAN, the best at each charge that the defect held. A relaxation stops, often at its first step in the second functional, once it is predicted to gain under 4 meV more in the first or 8 meV in the second, and that gain is counted. One that runs out of steps may have up to 50 meV left. The size correction (after Kumagai and Oba) uses a static permittivity of 17 to 24 by axis.", "Its structure at a charge of +1 isn't described here, and may differ by bonds that are broken or made. No charge more positive than +3 was calculated, though it may reach one, so a level may be missing, and the formation energy too high. Only the nearest neighbours are listed, so longer bonds may be left out. In such a compound of Ti, HSE06's gap may be too wide as well as too narrow, and the levels' depths err with it. The edges' error also passes into the formation energies of charged states, and of those with a shallow or localised carrier.", "The remaining notes are on the crystal's structure and ground state.", "In a wide-gap oxide of Ti, V, Nb, Ta, Mo or W, the gap in r²SCAN is typically 0 to 15% below the measured edge of absorption, by our tests."], "caution": "Some of these results are doubtful; see the notes after them.", "values": {"host_band_gap_eV": 5.11, "stable_charges": null, "transition_levels": [{"charges": "+3/+2", "above_valence_band_eV": 1.52, "below_conduction_band_eV": 3.59}, {"charges": "+2/+1", "above_valence_band_eV": null, "below_conduction_band_eV": null}, {"charges": "+1/0", "above_valence_band_eV": null, "below_conduction_band_eV": null}, {"charges": "0/-1", "above_valence_band_eV": 2.19, "below_conduction_band_eV": 2.93}], "formation_energy_with_fermi_level_at_valence_band_top_eV": {"+3": -2.78, "+2": -1.26, "+1": null, "0": 2.75, "-1": 4.93}, "formation_energy_with_fermi_level_in_mid_gap_eV": 2.38, "growth_for_these_energies": {"favours_the_defect": "most", "chemical_potentials_from_elements_at_0_K_eV": {"N": -1.03, "O": -3.62}, "in_equilibrium_with": ["N₂ gas at 1000 K and 1 bar", "solid Mg₂TiO₄ from the Materials Project", "solid TiN from the Materials Project"]}, "unpaired_electrons": {"+3": 0, "+2": 1, "+1": 0, "0": 1, "-1": 0}, "capture_of_a_carrier": {"charge_before": 0, "captures": "electron", "zero_phonon_line_eV": 2.93, "relaxation_energy_eV": 1.06, "mean_phonon_energy_meV": 66, "huang_rhys_factor": 16.1, "classical_barrier_to_nonradiative_capture_eV": 0.82, "emission_peak_if_radiative_eV": 1.86, "emission_width_at_300_K_eV": 0.67}}, "structure": {"cell": {"a": 5.069, "c": 13.74}, "sites": [["Mg", "6a", 0, 0, 0], ["Ti", "6a", 0, 0, 0.2141], ["O", "18b", 0.0426, 0.3465, 0.2735]], "relaxed_in": "r²SCAN", "starting_structure": "a calculated one from the Materials Cloud three-dimensional crystals database, as copied in the data set Massive Atomic Diversity"}, "ground_state": {"method": "r²SCAN", "program": "our DFT code", "energy_above_hull_meV_per_atom": 21, "magnetic_order": "none"}, "notes_on_the_results": {"notes": ["Aligned by the mean electrostatic potential, HSE06's valence-band top lies 0.71 eV below r²SCAN's, and its conduction-band bottom 0.54 eV above r²SCAN's, whose gap is 3.86 eV with the supercell's settings. Unless it is said below, a deep level stays put while those edges move, so its depth changes by that edge's shift.", "At a charge of −1, it has 2 Ti at 1.81 to 1.97 Å and 2 Mg at 2.08 to 2.15 Å, where O had 2 Ti at 1.85 to 2.14 Å and 2 Mg at 2.05 to 2.14 Å. At a charge of 0, with one unpaired electron and 72% of the atoms' spin on one N, it has 2 Ti at 1.93 to 2.10 Å and 2 Mg at 2.09 to 2.21 Å, where O had 2 Ti at 1.85 to 2.14 Å and 2 Mg at 2.05 to 2.14 Å. At a charge of +2, with one unpaired electron and 64% of the atoms' spin on one N, it has 1 O at 1.38 Å and 1 Ti at 2.11 Å, where O had 2 Ti at 1.85 to 2.14 Å and 2 Mg at 2.05 to 2.14 Å (of which 2 Mg are now 2.37 to 2.66 Å away and 1 Ti is now 2.13 Å away), and lies 0.6 Å off the site, and one O atom has moved 0.9 Å towards the defect's site. At a charge of +3, it has 2 O at 1.44 to 1.47 Å and 1 Ti at 2.34 Å, where O had 2 Ti at 1.85 to 2.14 Å and 2 Mg at 2.05 to 2.14 Å (of which 2 Mg are now 2.25 to 3.40 Å away and 1 Ti is now 2.22 Å away), and lies 1.1 Å off the site, and 2 O atoms have moved 0.6 to 0.8 Å towards the defect's site.", "These energies put the crystal 1 meV per atom above its competing phases of other formulas, which is within the functional's error, so it is taken as level with them, which narrows the chemical potentials' range or fixes them.", "At a charge of 0 the defect can capture an electron from the conduction-band bottom, which frees 2.93 eV. The atoms then move, by 1.5 amu^½ Å in mass-weighted distance, and give 1.06 eV to phonons, so the emission peaks at 1.86 eV. Of that relaxation, 0.35 eV is the correction for the cell's size, mostly for the ions' polarisation beyond it. The motion and its forces are only those within the cell. By the forces that set off that motion, the phonons' mean energy is 66 meV, and so the Huang–Rhys factor is 16. That makes the band 0.62 eV wide at half its height in the cold, and 0.67 eV at 300 K. The two states' parabolas cross 0.82 eV up, which is the classical barrier to capture without light. Any error in HSE06's gap passes into these energies. Stiff modes rule the phonons' mean energy, so the Huang–Rhys factor is a lower bound. The electron is taken from its band's edge, though by this method it first traps itself in this crystal, by 0.50 eV, which would lower the zero-phonon line by as much. In our tests in GaN, this method's emission peaks were 0.15 to 0.9 eV too low.", "The closed shell at a charge of +1 came out unstable beside a stable open one, from whose structure it wasn't started. So a lower form or spin of it may have been missed, and its energy and levels aren't settled.", "These numbers aren't settled, and are only for information. The charges that came out stable are +3, +2, 0 and −1. With the Fermi level at the valence-band top, the formation energy came out at 0.87 eV at a charge of +1. Counted from the valence-band top, the runs put the level (+2/0) at 2.01 eV.", "N₂ and O₂ are taken as no richer than at 1000 K and 1 bar, and all else is at 0 K. With the Fermi level less than 0.93 eV above the valence-band top, or less than 0.18 eV below the conduction-band bottom, its energy is below zero, so it would form until it had pushed the Fermi level back.", "The remaining notes are on the crystal's structure and ground state.", "The crystal lies 21 meV per atom above another structure of this formula, a measured one (COD 9003758) in space group R-3."]}, "run_times": {"this_property": ["Our DFT code, r²SCAN single point (10 atoms, 108 k-points): 6 s on 4 vCPUs (AMD EPYC).", "Our DFT code, HSE06 single point with band energies (10 atoms, 4×4×4 k-mesh, bands at 4 k-points): 18 s on 16 vCPUs (AMD EPYC).", "Our DFT code, r²SCAN single point with band energies (10 atoms, 6×6×6 k-mesh, bands at 4 k-points): 10 s on 4 vCPUs (AMD EPYC).", "Our DFT code, r²SCAN DFPT Γ-point phonons, permittivity and Born charges with their ground state (10 atoms, 108 k-points, further k-points of its own for the field's response): 14 s on 16 vCPUs (AMD EPYC).", "pydefect, finite-size charge corrections, 18 runs: 2 to 3 s each on 4 vCPUs (AMD EPYC), summing to 48 s.", "Its runs, timed or not, include those on the perfect crystal, and any on an element, but not those behind its hull of competing phases."]}}